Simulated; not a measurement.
{"formula": "ZnIrF6", "space_group": "P-31c", "property": "dielectric response", "method": {"name": "r²SCAN finite displacements for the vibrations and the Born charges, by forces and Berry phases, and HSE06 perturbation theory for the electronic permittivity, at 0 K, in its magnetic order", "program": "dft", "known_error": "In our tests of this method on magnetic insulators in which HSE06 gave a value, most of them with a U, the electronic permittivity was typically 5% from the measured one (12 crystals, whose mean errors reached 10%), and the static one typically 7% (15, many measured at room temperature, whose mean errors reached 21%), but no tested crystal had a moment on a 4d or 5d metal."}, "notes": ["Perturbation theory here doesn't take r²SCAN with spin, so the electronic permittivity is HSE06's, on the same structure.", "The indices and the reflectance, at normal incidence, hold well below the gap and above the vibrations, and the polarisability is by Clausius and Mossotti's relation. A single permittivity is a mean over directions, and the single index and the reflectance follow from the mean electronic permittivity. The principal indices are listed lowest first, and the birefringence is their spread.", "Tensors have x along a and y in the plane of a and b, and a Born tensor is that of the atom at its site's listed position, with a row for each direction of the field.", "The listed frequencies are harmonic, at Γ and transverse, with each degenerate set given once. Stability away from Γ wasn't calculated.", "The values leave out spin–orbit coupling.", "The remaining notes are on the crystal's structure and ground state.", "With spin–orbit coupling a gap in r²SCAN is usually too narrow, so it needn't be nearer the real one than the gap without.", "The magnetic orders were compared without spin–orbit coupling, which is strong on Ir, and can change which is lowest.", "r²SCAN can choose the wrong magnetic order, or give one to a crystal that really has none."], "caution": "Some of these results are doubtful; see the notes after them.", "values": {"static_permittivity": 5.8, "electronic_permittivity": 2.68, "ionic_permittivity": 3.12, "refractive_index": 1.64, "principal_refractive_indices": [1.626, 1.626, 1.659], "birefringence": 0.033, "reflectance_below_the_gap": 0.058, "electronic_polarisability_Å3_per_formula_unit": 8.4, "static_permittivity_tensor": [[5.59, 0, 0], [0, 5.59, 0], [0, 0, 6.21]], "electronic_permittivity_tensor": [[2.64, 0, 0], [0, 2.64, 0], [0, 0, 2.75]], "born_charges_e": [{"site": "Zn", "mean": 2.69, "tensor": [[2.55, 0, 0], [0, 2.55, 0], [0, 0, 2.96]]}, {"site": "Ir", "mean": 3.65, "tensor": [[3.6, 0.37, 0], [-0.37, 3.6, 0], [0, 0, 3.76]]}, {"site": "F", "mean": -1.06, "tensor": [[-0.55, 0.31, 0.2], [0.28, -1.5, -0.78], [0.19, -0.76, -1.12]]}], "infrared_active_frequencies_cm-1": [79, 166, 181, 197, 216, 226, 314, 343, 344, 521, 546, 548], "permittivity_that_each_adds": [0.12, 0.87, 0.65, 0.13, 0.06, 0.12, 0.03, 0.05, 0.1, 0.46, 0.21, 0.33], "other_optical_frequencies_cm-1": [90, 123, 126, 135, 173, 191, 210, 232, 264, 271, 291, 306, 336, 339, 362, 622, 633, 648], "highest_polar_longitudinal_frequency_cm-1": 650}, "structure": {"cell": {"a": 4.929, "c": 9.323}, "sites": [["Zn", "2c", "1/3", "2/3", 0.25], ["Ir", "2b", 0, 0, 0], ["F", "12i", 0.011, 0.3246, 0.1228]], "relaxed_in": "r²SCAN", "starting_structure": "a calculated one from the Alexandria database"}, "ground_state": {"method": "r²SCAN", "program": "dft", "energy_above_hull_meV_per_atom": 6, "magnetic_order": "antiferromagnetic"}, "notes_on_the_results": {"notes": ["Of the 3.12 that the ions add to the mean permittivity, 0.87 comes from the vibration at 166 cm⁻¹ (kinetic energy 53% Zn and 38% F), 0.65 from that at 181 cm⁻¹ (68% Zn and 26% F) and 0.46 from that at 521 cm⁻¹ (82% F and 18% Ir). The lowest vibration that adds 0.1 or more is at 79 cm⁻¹ (65% Ir and 35% F), and adds 0.12. The polar vibrations' mean frequency, weighted by what each adds and taken over inverse squares, is 195 cm⁻¹.", "The lowest optical vibration's kinetic energy is 65% Ir and 35% F, and the highest one's 86% F and 14% Ir.", "Where the gap without exact exchange is narrow or closed, as it is here, HSE06's electronic permittivity can be far off.", "The structure's symmetry forbids piezoelectricity.", "For comparison, the crystal was relaxed again and calculated wholly in PBEsol, with a U of 2.5 eV on Ir. Its volume there is 1.0% larger. Its gap on the k-mesh is then 0.98 eV. That gives a mean electronic permittivity of 3.08 and a static one of 6.34, with the lowest vibration at 76 cm⁻¹. That relaxation, and any run in PBEsol with phonons or Berry phases, count in this record's times, but not in its values.", "The remaining notes are on the crystal's structure and ground state.", "The crystal lies 6 meV per atom above another structure of this formula, one built by analogy with a form of ZnRhF₆, in space group R-3.", "Without a U, the gap in r²SCAN of a compound with moments on an open d shell can be several times too narrow.", "Spin–orbit coupling takes the ground state's largest spin moment from 0.52 to 0.30 μB."]}, "run_times": {"this_property": ["r²SCAN finite-difference Γ-point phonons with their ground state (16 atoms, 256 k-points, spin-polarised): 4.6 min on 16 vCPUs (AMD EPYC).", "r²SCAN single point with Berry-phase polarisation, 9 runs (16 atoms, 256 k-points, spin-polarised): 16 to 76 s each on 16 vCPUs, summing to 7.7 min.", "HSE06 single point (16 atoms, 48 k-points, spin-polarised): 37 s on 16 vCPUs (Intel Xeon).", "HSE06 DFPT permittivity and Born charges with their ground state (16 atoms, 48 k-points, further k-points of its own for the field's response, spin-polarised): 9.3 min on 32 vCPUs (Intel Xeon).", "PBEsol+U single point, 4 runs (16 atoms, spin-polarised): from 8 s to 10 s (both of those: 75 k-points) on 4 vCPUs (Intel Xeon), summing to 34 s.", "PBEsol+U single point (16 atoms, 256 k-points, spin-polarised): 9 s on 16 vCPUs (Intel Xeon).", "PBEsol+U search for the lowest filling of the orbitals, 2 runs (16 atoms, 18 k-points, spin-polarised, light settings): 7 to 39 s each on 4 vCPUs (Intel Xeon).", "PBEsol+U relaxation (16 atoms, 144 k-points, spin-polarised, 6 steps): 10 s on 16 vCPUs (AMD EPYC).", "PBEsol+U single point with band energies, 2 runs (16 atoms, 256 k-points, spin-polarised): 12 s (bands at 3 k-points) and 23 s (bands at 104 k-points) on 16 vCPUs (Intel Xeon).", "PBEsol+U DFPT Γ-point phonons, permittivity and Born charges with their ground state (16 atoms, 150 k-points, further k-points of its own for the field's response, spin-polarised): 68 s on 16 vCPUs (AMD EPYC).", "Together these used 9.0 vCPU-hours."]}}